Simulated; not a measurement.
{"formula": "C20H26Cl6N6O4Pu", "space_group": "P-1", "property": "band gap", "method": {"name": "HSE06, without phonons or spin–orbit coupling, but for the values that name the coupling", "program": "dft"}, "notes": ["The change that spin–orbit coupling makes to the gap is from HSE06 made self-consistent with it.", "Coordinates of k are in the reciprocal axes of the conventional cell.", "The remaining notes are on the crystal's structure and ground state.", "The ground state's two gaps alone don't show whether spin–orbit coupling has inverted the bands."], "values": {"band_gap_eV": 2.71, "gap_type": "direct", "valence_top_at": "zone-boundary point k = (0, 0.5, 0.5)", "conduction_bottom_at": "zone-boundary point k = (0, 0.5, 0.5)", "least_direct_gap_eV": 2.71, "band_gap_with_spin_orbit_eV": 2.34, "least_direct_gap_with_spin_orbit_eV": 2.34}, "structure": {"cell": {"a": 6.894, "b": 9.667, "c": 11.393, "alpha": 72.03, "beta": 72.38, "gamma": 77.76}, "sites": [["N", "2i", 0.2384, 0.0153, 0.4317], ["N", "2i", 0.2938, 0.5863, 0.6442], ["N", "2i", 0.3272, 0.3751, 0.012], ["H", "2i", 0.1414, 0.3221, 0.6252], ["H", "2i", 0.1522, 0.7048, 0.8535], ["H", "2i", 0.1895, 0.5638, 0.0686], ["H", "2i", 0.1956, 0.9383, 0.2914], ["H", "2i", 0.2181, 0.6788, 0.4203], ["H", "2i", 0.2314, 0.1242, 0.3765], ["H", "2i", 0.2397, 0.3581, 0.4772], ["H", "2i", 0.286, 0.0806, 0.5763], ["H", "2i", 0.2927, 0.512, 0.5958], ["H", "2i", 0.3283, 0.8303, 0.7125], ["H", "2i", 0.332, 0.3236, 0.105], ["H", "2i", 0.4281, 0.3121, 0.7278], ["H", "2i", 0.4521, 0.1876, 0.9504], ["Pu", "1a", 0, 0, 0], ["C", "2i", 0.221, 0.9069, 0.3859], ["C", "2i", 0.2279, 0.5934, 0.8672], ["C", "2i", 0.234, 0.7646, 0.4581], ["C", "2i", 0.2437, 0.5165, 0.9878], ["C", "2i", 0.2705, 0.7303, 0.58], ["C", "2i", 0.2716, 0.9869, 0.5477], ["C", "2i", 0.2903, 0.8466, 0.6237], ["C", "2i", 0.3009, 0.5222, 0.7687], ["C", "2i", 0.3782, 0.3725, 0.7996], ["C", "2i", 0.3914, 0.3018, 0.9215], ["O", "2i", 0.0668, 0.1081, 0.0754], ["O", "2i", 0.2617, 0.3555, 0.5592], ["Cl", "2i", 0.0792, 0.7668, 0.1832], ["Cl", "2i", 0.2295, 0.3418, 0.3005], ["Cl", "2i", 0.3815, 0.9661, 0.8622]], "relaxed_in": "r²SCAN+rVV10", "starting_structure": "a measured one from the Crystallography Open Database"}, "ground_state": {"method": "r²SCAN+rVV10", "program": "dft", "energy_above_hull_meV_per_atom": 234, "band_gap_eV": 0.51, "band_gap_with_spin_orbit_eV": 0.3, "magnetic_order": "none"}, "notes_on_the_results": {"notes": ["The conduction bands are as low at the zone-boundary point k = (0.5, 0, 0), to within 0.01 eV."]}, "run_times": {"this_property": ["HSE06 single point with band energies, 2 runs (63 atoms): 5.2 min (8 k-points, bands at 5 k-points) and 11 min (18 k-points, bands at 7 k-points) on 32 vCPUs (Intel Xeon).", "HSE06+SOC single point with band energies (63 atoms, 18 k-points, bands at 3 k-points): 7.6 h on 8 vCPUs (Intel Xeon).", "Together these used 70 vCPU-hours."]}}